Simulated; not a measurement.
{"formula": "ReB2", "space_group": "P6_3/mmc", "property": "relaxed structure and ground state", "method": {"name": "BLYP", "program": "dft", "in_general": "The crystal is relaxed with density functional theory in a plane-wave PAW code, using BLYP, a GGA functional, with spin. DFT starts from a learned potential's guess (PET-MAD or PET-OMat) where that lies near the starting structure, and from the starting structure too where the guess goes far. A few collinear magnetic orders are tried wherever a moment survives, and the relaxation keeps the starting symmetry unless such an order lowers it. All this is at 0 K, for perfectly ordered crystals, without zero-point energy, spin–orbit coupling, a Hubbard U or long-range dispersion forces."}, "values": {"volume_Å3_per_atom": 9.46, "density_g_per_cm3": 12.17, "formation_energy_eV_per_atom": -0.346, "band_gap_eV": 0.0, "magnetic_order": "none"}, "structure": {"cell": {"a": 2.946, "c": 7.548}, "sites": [["Re", "2c", "1/3", "2/3", 0.25], ["B", "4f", "1/3", "2/3", 0.5468]], "relaxed_in": "BLYP", "starting_structure": "a measured one from the Crystallography Open Database", "before_relaxation": {"space_group": "P6_3/mmc", "cell": {"a": 2.9, "c": 7.478}, "sites": [["Re", "2c", "1/3", "2/3", 0.25], ["B", "4f", "1/3", "2/3", 0.548]]}}, "measured": ["Measured at an unlisted temperature: a = 2.900 Å and c = 7.478 Å (Acta Crystallographica, 1962; COD 2310090). The relaxed volume is 4.2% larger. In the measured cell, the relaxed fractional coordinates put every atom within 0.01 Å of its measured place."], "notes_on_the_results": {"notes": ["Relaxed ReB₂: space group P6_3/mmc, 6 atoms in the primitive cell, 9.46 Å³ per atom, 12.17 g/cm³", "Neighbours: Re has 8 B (2 at 2.24 and 6 at 2.29 Å) and 6 Re at 2.95 Å. B has 3 B at 1.84 Å and 4 Re (1 at 2.24 and 3 at 2.29 Å).", "Formation energy: −0.346 eV per atom, from hcp Re (space group P6_3/mmc) and α-rhombohedral B (space group R-3m).", "Magnetism: no moments. No lower state came from starting with parallel spins.", "Band gap (BLYP): none, so it is a metal. The density of states at the Fermi level, averaged over about 0.1 eV, is 0.22 per eV per atom."]}, "run_times": {"this_calculation": ["BLYP single point, 5 runs (6 atoms): from 2 s (720 k-points, light settings) to 9 s (720 k-points, spin-polarised, light settings) on 4 vCPUs, summing to 24 s.", "BLYP relaxation, 2 runs (6 atoms): 10 s (845 k-points, 6 steps) and 11 s (2,023 k-points, 5 steps) on 4 vCPUs.", "BLYP single point with band energies (6 atoms, 1,014 k-points, bands at 278 k-points): 3 s on 4 vCPUs (AMD EPYC).", "Together these used 3.2 vCPU-minutes."]}}